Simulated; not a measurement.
{"formula": "Ni8IrPt2", "space_group": "P-1", "property": "Bader charges", "method": {"name": "r²SCAN, with Bader's analysis of the density", "program": "our DFT code", "known_error": "In our tests on over 100 crystals, our DFT code's and VASP's mean charges of an element differed by 0.01 e in the median, and by about 0.3 e at most, in perchlorates, where our DFT code's match a calculation with all the electrons."}, "notes": ["Sites are numbered by element in the order of the structure's list, and are given only where an element's atoms differ by 0.05 e or more.", "A Bader charge is not an oxidation state: in a salt it's usually smaller, and in an alloy it also counts how the atoms share the space.", "Our own script averages the atoms' charges, and gives any maximum of the density on a bond between two like atoms of a non-metal or metalloid to those atoms.", "Electrons between the atoms, as in an electride, count as an atom's unless the density has a maximum there.", "The values leave out spin–orbit coupling.", "The remaining notes are on the crystal's structure and ground state.", "The magnetic orders were compared without spin–orbit coupling, which is strong on Ir, and can change which is lowest.", "r²SCAN can give a metal moments that are too large, or that the real one lacks, and can choose the wrong order."], "structure": {"cell": {"a": 4.433, "b": 4.427, "c": 6.811, "alpha": 96.48, "beta": 90.81, "gamma": 99.17}, "sites": [["Ni", "2i", 0.0898, 0.5417, 0.1812], ["Ni", "2i", 0.181, 0.098, 0.3634], ["Ni", "2i", 0.2632, 0.633, 0.5442], ["Ni", "2i", 0.4557, 0.7273, 0.907], ["Ir", "1a", 0, 0, 0], ["Pt", "2i", 0.3688, 0.1861, 0.7213]], "relaxed_in": "r²SCAN", "starting_structure": "a calculated one from the Alexandria database"}, "values": {"mean_charges_e": {"Ni": 0.21, "Ir": -0.42, "Pt": -0.62}, "charges_of_unlike_sites_e": {"Ni1": 0.2, "Ni2": 0.21, "Ni3": 0.18, "Ni4": 0.24}, "mean_basin_volumes_Å3": {"Ni": 10.3, "Ir": 15.9, "Pt": 16.4}}, "ground_state": {"method": "r²SCAN", "program": "our DFT code", "energy_above_hull_meV_per_atom": 22, "magnetic_order": "ferromagnetic"}, "run_times": {"this_property": ["Our DFT code, r²SCAN single point with Bader charges (11 atoms, 704 k-points, spin-polarised): 2.5 min on 16 vCPUs (AMD EPYC)."]}}